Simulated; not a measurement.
{"material": "amorphous SiO₂/largely crystalline HfO₂ with an oxide layer of 50% Mg and 50% W, at 3.6×10¹⁴ cations/cm²", "family": "thinner and thicker dipole layers between amorphous silica and largely crystalline hafnia", "design": {"dopant": "Mg", "codopant": "W", "share": 50, "cations": 4}, "added_cations_1e14_per_cm2": {"Mg": 1.81, "W": 1.81}, "method": "Learned potentials made this structure. NEP89 quenched the two films, and PET-MAD relaxed them, and then, with every mass set to 25 u, melted the middle of the stack at 5000 K, held it at 3200 K for 4.5 ps, cooled it to 1400 K in 9 ps and then to 100 K, and relaxed it. r²SCAN at 500 eV (PAW, Γ point, dipole correction) then relaxed it for up to 12 steps, towards 0.12 eV/Å. Atoms tagged 0 stayed where the potentials put them, and those tagged 2 moved as one body. The undoped stacks' and crystalline oxides' values were calculated beforehand in the DFT code, with the same PAW files. A threshold shift is the vacuum step of a blank, which is the same stack with a layer of HfO₂, less this stack's. The blank's layer has as many cations as this one. What HSE06 adds to the blank is taken from a blank with eight. No cell was tested for whether bonds still join the silica to the hafnia.", "check_against_measurements": "At this dose the method failed its check. With La, Al and Y, mean shifts from the blank were 0.165 V off, where predicting no shift gives 0.166, though the three came out in the measured order. From the stack with no layer, which wasn't the check's zero, they were 0.05 V off. The measured values were interpolated or scaled from other doses, and the other elements and quantities are unchecked at this one. Measured with Mg alone, in other stacks: −0.2 V (Ritzenthaler et al., ICICDT 2015) and −0.5 V (Sato et al., VLSI Symposium 2008), both at unknown doses. No measured shift was compared for W.", "limits": "There is no silicon channel, gate metal or fixed charge, and the layer was put at the interface by hand. The potentials have no explicit long-range electrostatics. PET-MAD's energies favour large dipoles more than r²SCAN's do, so it probably exaggerates differences between layers. The slab's free faces can set its gap. The melt's height is fixed by an assumed volume for each oxide, which the added thickness mostly repeats.", "note": "This is one small glass. Its step scatters from glass to glass by 0.6 to 1.2 V, depending on the layer, so only the mean of many is a prediction. A state's shares are as the DFT code divides it among the atoms, and another division would give other shares.", "zero_of_the_shifts": "The blank only adds HfO₂ to HfO₂, which should shift nothing, yet its vacuum step lies 0.21 ± 0.05 V from that of the stack with no layer, for an unknown cause. So the zero of these shifts is unsure by about that much, and those from the blank were mostly more negative than the measured ones.", "threshold_shift_of_all_cells_V": {"mean": -0.209, "standard_error": 0.069, "cells": 128, "mean_from_the_stack_with_no_layer": 0.004}, "r2SCAN": {"vacuum_step_hafnia_less_silica_eV": -1.148, "slab_gap_eV": 3.045, "highest_filled_state_shares": {"Si": 0.0, "O": 0.96, "Hf": 0.04, "Mg": 0.0, "W": 0.0}, "lowest_empty_state_shares": {"Si": 0.01, "O": 0.38, "Hf": 0.04, "Mg": 0.01, "W": 0.56}, "threshold_shift_V": -0.411, "largest_force_left_eV_per_angstrom": 0.111, "dopants": {"Mg": {"effective_coordination_number": 4.84, "oxygen_bond_angstrom": 2.064, "share_of_its_oxygens_on_Si": 0.55, "share_of_its_oxygens_on_Hf": 0.55}, "W": {"effective_coordination_number": 4.9, "oxygen_bond_angstrom": 1.867, "share_of_its_oxygens_on_Si": 0.27, "share_of_its_oxygens_on_Hf": 0.64}}, "Si_O_Si_bridges": 46, "oxygens_on_one_Si": 5, "O_O_bonds": 0}, "structure_from_the_learned_potentials": {"cell_angstrom": [10.5, 10.5, 28.0], "elements": "Si O Si O Si O Si Si O O O Si O Si O O O Si O O O O Si O Si O O O O Si O O O O O O Si Si Si Si Si O O O O O Si O O O O O O O O O Si O O O Si Si O O O Si O Si O O Si Si O O Hf Hf O O Hf O Hf O O O O Hf Hf O Hf O Hf O O Hf O O O O O Hf O Hf O O O O Hf O O O O Hf O O Hf O O Hf Hf O O Hf O Hf Hf O Hf O O O Hf O O O Hf O O O O O O Hf Hf O O Mg Mg O O O O W O O W O", "tags": "010100001111110111111101100110010010111010000111100000100001010011010010121221122121122112221112211121211111221211112211122212121221221222121222111111111111", "positions_angstrom": [[3.743, 9.258, 7.31], [4.868, 3.75, 10.935], [0.996, 9.025, 6.469], [3.42, 1.54, 10.754], [5.669, 6.847, 7.477], [3.729, 0.395, 7.524], [1.188, 6.043, 6.15], [9.689, 3.949, 5.918], [9.648, 8.868, 12.662], [4.423, 8.101, 15.093], [8.856, 2.862, 13.316], [8.732, 1.127, 9.39], [1.388, 7.68, 10.356], [1.496, 4.03, 10.657], [6.398, 7.084, 8.902], [8.069, 6.622, 13.196], [4.278, 3.088, 13.391], [6.704, 5.939, 12.425], [0.125, 4.519, 9.964], [9.198, 10.296, 10.245], [6.454, 4.469, 12.999], [1.257, 2.678, 11.532], [3.985, 4.706, 6.271], [8.322, 0.474, 12.592], [3.259, 2.128, 14.194], [5.349, 4.508, 5.345], [6.988, 3.467, 7.179], [8.618, 2.239, 10.625], [1.988, 3.105, 14.628], [10.188, 5.199, 8.584], [9.614, 4.097, 7.546], [0.396, 0.595, 12.211], [8.946, 6.193, 8.868], [3.477, 3.138, 6.509], [2.076, 5.266, 11.522], [4.702, 2.614, 8.591], [5.465, 3.345, 12.378], [9.187, 7.41, 12.204], [3.921, 2.854, 9.967], [4.295, 1.884, 7.207], [8.042, 1.995, 12.152], [2.595, 9.152, 6.161], [4.532, 5.652, 7.521], [8.241, 4.316, 5.213], [0.747, 9.041, 8.08], [2.596, 3.696, 9.531], [1.597, 6.807, 11.716], [8.411, 7.712, 10.807], [0.059, 6.567, 12.286], [8.18, 1.117, 6.175], [0.695, 7.567, 5.802], [9.844, 1.242, 8.184], [0.072, 10.287, 5.981], [0.232, 5.026, 5.332], [1.773, 10.274, 10.372], [2.716, 5.594, 5.746], [6.854, 4.629, 6.027], [5.634, 1.477, 6.394], [7.288, 1.22, 8.585], [6.447, 2.086, 12.203], [9.772, 1.103, 6.533], [9.562, 10.263, 11.851], [5.046, 8.304, 6.974], [3.22, 8.6, 8.704], [7.114, 5.626, 10.884], [7.698, 6.658, 9.774], [6.85, 6.189, 6.537], [1.767, 8.958, 9.402], [0.929, 5.877, 7.761], [10.278, 2.436, 5.734], [1.983, 1.049, 11.495], [7.044, 1.832, 7.089], [1.67, 8.316, 18.994], [2.983, 3.041, 20.774], [5.294, 1.098, 16.97], [1.734, 6.533, 22.361], [5.838, 4.788, 22.785], [9.322, 6.904, 16.908], [2.736, 10.072, 18.601], [0.588, 4.784, 22.787], [1.735, 3.035, 22.361], [1.679, 1.373, 18.606], [8.233, 3.035, 20.775], [4.11, 9.914, 17.16], [9.178, 2.858, 17.126], [9.646, 8.283, 21.257], [6.985, 3.036, 22.361], [4.327, 6.462, 17.261], [3.121, 2.986, 18.594], [0.59, 8.284, 22.781], [4.397, 8.287, 21.256], [5.512, 10.037, 20.971], [1.438, 6.47, 17.216], [5.624, 4.987, 16.71], [4.74, 3.189, 17.24], [0.59, 1.286, 22.784], [8.232, 6.539, 20.774], [6.884, 1.506, 18.41], [1.299, 9.938, 17.046], [5.448, 8.281, 17.343], [3.031, 4.789, 22.733], [8.118, 6.556, 18.529], [0.26, 6.532, 20.971], [6.58, 9.969, 16.949], [4.194, 8.258, 19.078], [2.403, 6.049, 14.7], [7.882, 10.144, 18.584], [9.45, 8.177, 19.148], [0.263, 3.036, 20.97], [2.981, 10.035, 20.773], [4.209, 1.221, 18.971], [9.647, 4.784, 21.258], [1.737, 3.673, 17.366], [6.796, 6.758, 16.671], [0.063, 1.121, 17.35], [9.396, 1.284, 19.11], [8.282, 1.289, 22.732], [1.734, 10.034, 22.358], [0.22, 8.235, 17.578], [9.352, 9.977, 17.251], [5.391, 6.836, 12.686], [9.648, 1.286, 21.257], [5.839, 1.286, 22.786], [6.983, 6.536, 22.36], [8.064, 3.184, 18.764], [3.032, 8.286, 22.731], [2.897, 6.631, 18.663], [3.031, 1.288, 22.726], [6.901, 8.269, 18.804], [8.279, 4.787, 22.729], [4.397, 4.787, 21.258], [9.276, 4.849, 19.164], [8.282, 8.286, 22.733], [8.231, 10.037, 20.775], [1.303, 4.781, 15.814], [5.511, 3.036, 20.972], [2.982, 6.536, 20.774], [5.84, 8.289, 22.784], [3.75, 4.814, 19.196], [0.258, 10.035, 20.971], [6.839, 4.764, 18.39], [4.399, 1.286, 21.255], [6.985, 10.036, 22.362], [5.511, 6.538, 20.97], [4.871, 5.434, 14.838], [8.452, 6.054, 15.384], [0.519, 2.133, 13.552], [7.216, 1.819, 15.515], [7.436, 4.359, 15.649], [10.138, 1.697, 15.307], [2.752, 7.47, 12.644], [8.581, 2.89, 15.297], [2.54, 1.091, 13.113], [9.943, 4.603, 15.169], [3.96, 6.799, 14.045], [4.062, 1.403, 15.371]]}, "structure_after_r2SCAN": {"cell_angstrom": [10.5, 10.5, 28.0], "elements": "Si O Si O Si O Si Si O O O Si O Si O O O Si O O O O Si O Si O O O O Si O O O O O O Si Si Si Si Si O O O O O Si O O O O O O O O O Si O O O Si Si O O O Si O Si O O Si Si O O Hf Hf O O Hf O Hf O O O O Hf Hf O Hf O Hf O O Hf O O O O O Hf O Hf O O O O Hf O O O O Hf O O Hf O O Hf Hf O O Hf O Hf Hf O Hf O O O Hf O O O Hf O O O O O O Hf Hf O O Mg Mg O O O O W O O W O", "tags": "010100001111110111111101100110010010111010000111100000100001010011010010121221122121122112221112211121211111221211112211122212121221221222121222111111111111", "positions_angstrom": [[3.743, 9.258, 7.31], [4.733, 3.825, 10.883], [0.996, 9.025, 6.469], [3.334, 1.553, 10.661], [5.669, 6.847, 7.477], [3.729, 0.395, 7.524], [1.188, 6.043, 6.15], [9.689, 3.949, 5.918], [9.551, 8.869, 12.647], [4.337, 8.113, 14.899], [8.713, 2.899, 13.152], [8.723, 1.099, 9.362], [1.307, 7.616, 10.255], [1.458, 4.027, 10.616], [6.398, 7.084, 8.902], [7.952, 6.61, 13.122], [4.192, 3.025, 13.292], [6.611, 5.911, 12.318], [0.077, 4.53, 9.972], [9.113, 10.24, 10.192], [6.351, 4.457, 12.924], [1.196, 2.659, 11.447], [3.985, 4.706, 6.271], [8.194, 0.473, 12.5], [3.091, 2.127, 14.051], [5.349, 4.508, 5.345], [6.988, 3.467, 7.179], [8.626, 2.228, 10.559], [1.828, 3.135, 14.399], [10.188, 5.199, 8.584], [9.614, 4.097, 7.546], [0.276, 0.606, 12.105], [8.946, 6.193, 8.868], [3.477, 3.138, 6.509], [2.024, 5.252, 11.507], [4.702, 2.614, 8.591], [5.362, 3.343, 12.286], [9.1, 7.41, 12.176], [3.846, 2.879, 9.912], [4.295, 1.884, 7.207], [7.932, 1.988, 12.023], [2.595, 9.152, 6.161], [4.532, 5.652, 7.521], [8.241, 4.316, 5.213], [0.747, 9.041, 8.08], [2.523, 3.713, 9.45], [1.51, 6.79, 11.637], [8.325, 7.714, 10.787], [-0.024, 6.572, 12.222], [8.18, 1.117, 6.175], [0.695, 7.567, 5.802], [9.844, 1.242, 8.184], [0.072, 10.287, 5.981], [0.232, 5.026, 5.332], [1.743, 10.217, 10.362], [2.716, 5.594, 5.746], [6.854, 4.629, 6.027], [5.634, 1.477, 6.394], [7.288, 1.22, 8.585], [6.341, 2.102, 11.995], [9.772, 1.103, 6.533], [9.452, 10.246, 11.804], [5.046, 8.304, 6.974], [3.22, 8.6, 8.704], [7.116, 5.558, 10.819], [7.688, 6.634, 9.751], [6.85, 6.189, 6.537], [1.753, 8.922, 9.386], [0.929, 5.877, 7.761], [10.278, 2.436, 5.734], [1.911, 1.027, 11.418], [7.044, 1.832, 7.089], [1.418, 8.317, 18.742], [2.712, 3.053, 20.519], [5.093, 1.081, 16.79], [1.463, 6.545, 22.105], [5.566, 4.799, 22.529], [9.101, 6.918, 16.687], [2.509, 10.063, 18.35], [0.316, 4.796, 22.532], [1.464, 3.047, 22.105], [1.471, 1.383, 18.349], [7.961, 3.046, 20.52], [3.908, 9.901, 16.942], [8.993, 2.854, 16.921], [9.375, 8.295, 21.001], [6.713, 3.048, 22.106], [4.097, 6.47, 17.031], [2.901, 2.992, 18.343], [0.319, 8.296, 22.526], [4.126, 8.299, 21.001], [5.24, 10.049, 20.716], [1.206, 6.477, 16.959], [5.397, 4.985, 16.545], [4.553, 3.188, 17.04], [0.318, 1.298, 22.528], [7.96, 6.55, 20.519], [6.681, 1.508, 18.182], [1.095, 9.941, 16.797], [5.231, 8.285, 17.117], [2.759, 4.801, 22.478], [7.882, 6.57, 18.298], [-0.011, 6.544, 20.716], [6.382, 9.962, 16.716], [3.933, 8.26, 18.836], [2.278, 6.065, 14.496], [7.686, 10.13, 18.335], [9.193, 8.227, 18.892], [-0.009, 3.048, 20.715], [2.71, 10.047, 20.518], [3.98, 1.221, 18.736], [9.376, 4.795, 21.002], [1.541, 3.695, 17.103], [6.586, 6.744, 16.48], [-0.138, 1.12, 17.116], [9.174, 1.272, 18.865], [8.01, 1.301, 22.477], [1.462, 10.046, 22.103], [-0.01, 8.257, 17.328], [9.141, 9.991, 16.981], [5.289, 6.812, 12.499], [9.376, 1.298, 21.002], [5.568, 1.297, 22.531], [6.712, 6.548, 22.104], [7.821, 3.202, 18.523], [2.76, 8.298, 22.476], [2.653, 6.635, 18.413], [2.76, 1.299, 22.471], [6.658, 8.275, 18.583], [8.007, 4.799, 22.474], [4.126, 4.799, 21.002], [9.048, 4.857, 18.904], [8.011, 8.298, 22.478], [7.96, 10.049, 20.52], [1.107, 4.828, 15.581], [5.24, 3.048, 20.717], [2.711, 6.548, 20.519], [5.569, 8.3, 22.528], [3.514, 4.823, 18.938], [-0.013, 10.046, 20.716], [6.59, 4.787, 18.226], [4.128, 1.298, 21.0], [6.714, 10.048, 22.106], [5.239, 6.55, 20.714], [4.725, 5.425, 14.643], [8.225, 6.05, 15.205], [0.354, 2.187, 13.376], [7.036, 1.827, 15.286], [7.236, 4.347, 15.528], [9.966, 1.713, 15.098], [2.652, 7.545, 12.5], [8.401, 2.911, 15.114], [2.451, 1.031, 13.001], [9.742, 4.611, 14.96], [3.852, 6.811, 13.861], [3.811, 1.406, 15.271]]}, "run_times": ["melt and quench of 2 cells with the learned potential PET-MAD, 64 runs (156 atoms): 2,168 to 6,032 s each on 4 vCPUs (AMD EPYC, Intel Xeon).", "r²SCAN relaxation, 128 runs (156 atoms): 76 to 901 s each on 16 vCPUs (AMD EPYC, Intel Xeon).", "HSE06 single point, 4 runs (156 atoms): 387 to 695 s each on 16 vCPUs (AMD EPYC)."]}